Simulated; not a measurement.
{"material": "amorphous SiO₂/largely crystalline HfO₂ with an oxide layer of 50% Dy and 50% Ge", "family": "dipole layers between amorphous silica and largely crystalline hafnia", "design": {"dopant": "Ge", "codopant": "Dy", "share": 50}, "added_cations_1e14_per_cm2": {"Dy": 3.63, "Ge": 3.63}, "method": "Learned potentials made this structure. NEP89 quenched the two films, and PET-MAD relaxed them, and then, with every mass set to 25 u, melted the middle of the stack at 5000 K, held it at 3200 K for 4.5 ps, cooled it to 1400 K in 9 ps and then to 100 K, and relaxed it. r²SCAN in our DFT code at 500 eV (PAW, Γ point, dipole correction) then relaxed it for up to 12 steps, towards 0.12 eV/Å. Atoms tagged 0 stayed where the potentials put them, and those tagged 2 moved as one body. The undoped stacks' and crystalline oxides' values were calculated beforehand in our DFT code, with the same PAW files. A threshold shift is the vacuum step of a blank, which is the same stack with a layer of HfO₂, less this stack's. The learned potential is poor for open 4f shells, so it melted Y in place of Dy, and only the DFT relaxation tells the two apart. There Dy is trivalent, with its 4f electrons held in the core, so their levels are left out of the gap.", "check_against_measurements": "This method missed its check: for six elements, differences between mean shifts were 0.32 V off, where 0.25 was allowed and predicting no change gives 0.44. That supports a large change's direction, and not its size. The other quantities are unchecked. Measured with Dy alone, in other stacks: about −0.25 V from a 1 nm cap, of which an unknown share reached the interface (Van Elshocht et al., Journal of Vacuum Science and Technology B 27, 209, 2009). No measured shift was compared for Ge.", "limits": "There is no silicon channel, gate metal or fixed charge, and the layer was put at the interface by hand. The potentials have no explicit long-range electrostatics. PET-MAD's energies favour large dipoles more than r²SCAN's do, so it probably exaggerates differences between layers. The slab's free faces can set its gap. The melt's height is fixed by an assumed volume for each oxide, which the added thickness mostly repeats.", "note": "This is one small glass. Its step scatters from glass to glass by 0.6 to 1.2 V, depending on the layer, so only the mean of many is a prediction. A state's shares are as our DFT code divides it among the atoms, and another division would give other shares.", "caution": "Some of these results are doubtful; see the notes after them.", "zero_of_the_shifts": "The blank only adds HfO₂ to HfO₂, which should shift nothing, yet its vacuum step lies 0.26 ± 0.05 V from that of the stack with no layer, for an unknown cause. So the zero of these shifts is unsure by about that much, and those from the blank were mostly more negative than the measured ones. This layer's mean shift is negative from the blank and positive from the stack with no layer, so the calculation doesn't show which way it moves a threshold.", "threshold_shift_of_all_cells_V": {"mean": -0.188, "standard_error": 0.068, "cells": 127, "mean_from_the_stack_with_no_layer": 0.074}, "r2SCAN": {"vacuum_step_hafnia_less_silica_eV": -2.118, "slab_gap_eV": 3.145, "highest_filled_state_shares": {"Si": 0.04, "O": 0.95, "Hf": 0.0, "Ge": 0.0, "Dy": 0.01}, "lowest_empty_state_shares": {"Si": 0.0, "O": 0.4, "Hf": 0.58, "Ge": 0.01, "Dy": 0.0}, "threshold_shift_V": 0.851, "largest_force_left_eV_per_angstrom": 0.285, "dopants": {"Dy": {"effective_coordination_number": 5.83, "oxygen_bond_angstrom": 2.285, "share_of_its_oxygens_on_Si": 0.3, "share_of_its_oxygens_on_Hf": 0.61}, "Ge": {"effective_coordination_number": 4.24, "oxygen_bond_angstrom": 1.78, "share_of_its_oxygens_on_Si": 0.41, "share_of_its_oxygens_on_Hf": 0.41}}, "Si_O_Si_bridges": 42, "oxygens_on_one_Si": 12, "O_O_bonds": 0}, "structure_from_the_learned_potentials": {"cell_angstrom": [10.5, 10.5, 29.0], "elements": "Si O Si O O O O O O Si O O Si O O O Si O O O Si O O O Si O O O O O Si O Si Si Si Si Si Si O O O O O Si Si O O O Si O O Si O Si Si O O Si O Si O O O O Si O O O O O Si O O O O Hf O O O O Hf O O Hf O Hf Hf O O O O O Hf O Hf O Hf O Hf Hf Hf O Hf O Hf O Hf O Hf O O Hf O O Hf O Hf O O O O O O Hf Hf Hf Hf O O O O Hf O O O O O O O O O Hf O O Ge O O O Dy Dy O O Ge Ge O O O O Dy O Dy O O O Ge O", "tags": "1101011001111011100000001111101011110001110010010010100110011011100100011222211212221212111121121112121222112221121122111211122112222222111122121111111111111111111111", "positions_angstrom": [[1.931, 5.64, 12.969], [0.37, 2.202, 11.954], [9.562, 9.841, 6.507], [10.358, 7.34, 11.316], [8.583, 8.67, 5.899], [1.48, 4.551, 11.894], [3.064, 2.503, 11.818], [3.155, 3.699, 8.062], [9.185, 4.072, 5.802], [4.138, 6.586, 10.95], [4.266, 10.437, 9.513], [1.056, 9.355, 12.228], [7.964, 8.761, 9.535], [2.905, 9.26, 7.794], [3.346, 9.982, 13.909], [7.954, 5.173, 10.179], [3.251, 9.191, 9.361], [1.441, 1.63, 7.497], [7.373, 2.01, 5.981], [2.531, 6.176, 7.512], [7.741, 3.559, 6.433], [5.068, 5.57, 7.791], [2.299, 7.861, 5.571], [6.284, 1.317, 8.253], [1.896, 9.291, 13.587], [1.35, 2.964, 9.782], [9.559, 9.229, 9.875], [3.572, 5.444, 9.944], [9.019, 1.24, 13.328], [8.574, 0.166, 7.523], [9.289, 1.343, 14.972], [7.752, 3.458, 8.088], [5.795, 0.543, 9.686], [7.535, 3.643, 9.727], [7.314, 6.252, 11.199], [9.29, 2.406, 12.151], [7.122, 0.737, 6.996], [2.515, 6.272, 5.894], [0.587, 4.054, 7.517], [5.784, 1.178, 11.144], [8.106, 2.41, 15.476], [4.069, 7.966, 10.096], [2.121, 0.061, 5.593], [1.067, 1.28, 5.928], [9.69, 6.965, 12.761], [4.037, 5.784, 5.417], [10.129, 0.573, 5.594], [1.712, 9.039, 9.912], [3.575, 5.255, 8.346], [0.416, 9.106, 7.018], [8.251, 6.222, 12.565], [7.108, 8.424, 6.597], [0.47, 6.253, 13.49], [5.492, 5.781, 6.231], [1.964, 9.177, 6.468], [6.99, 9.972, 9.778], [6.008, 3.574, 10.153], [1.657, 3.068, 8.234], [7.347, 8.009, 8.157], [1.645, 3.021, 11.367], [7.613, 7.717, 10.68], [6.373, 9.893, 6.438], [8.936, 10.35, 15.609], [3.076, 6.577, 12.205], [0.385, 8.784, 10.777], [0.985, 2.749, 5.219], [1.237, 5.369, 5.346], [8.491, 2.613, 10.72], [6.233, 7.219, 5.965], [6.572, 4.59, 5.905], [0.334, 4.105, 5.916], [0.89, 9.996, 14.674], [9.111, 1.9, 18.173], [2.2, 8.236, 21.96], [0.437, 3.303, 23.775], [3.948, 7.123, 22.247], [5.694, 5.716, 21.761], [0.437, 1.718, 20.137], [3.854, 1.62, 20.155], [7.453, 0.496, 23.712], [5.418, 0.44, 19.653], [3.944, 3.307, 23.774], [0.443, 0.494, 23.718], [3.942, 1.872, 22.249], [3.835, 6.947, 16.297], [0.448, 7.12, 22.254], [9.259, 5.401, 19.72], [7.44, 3.306, 23.771], [8.719, 4.457, 17.788], [9.403, 6.789, 18.238], [0.475, 9.681, 20.063], [3.707, 2.386, 15.981], [9.191, 4.455, 23.348], [9.341, 8.225, 13.747], [5.61, 5.436, 19.586], [2.187, 0.459, 21.763], [9.356, 0.542, 19.668], [3.992, 6.908, 20.005], [7.341, 2.901, 18.371], [2.19, 4.455, 23.349], [2.068, 0.513, 19.572], [5.692, 2.987, 21.954], [0.382, 8.387, 18.536], [3.941, 5.746, 23.715], [0.438, 1.869, 22.246], [3.955, 8.555, 23.775], [7.495, 7.98, 18.354], [0.457, 6.895, 20.147], [5.694, 4.456, 23.343], [7.448, 8.555, 23.773], [5.699, 8.239, 21.952], [4.098, 8.147, 18.168], [0.493, 4.441, 19.411], [9.192, 5.715, 21.768], [2.21, 5.607, 19.526], [5.794, 4.279, 17.678], [9.202, 9.708, 23.344], [9.202, 8.237, 21.96], [7.367, 4.226, 19.894], [2.199, 1.969, 18.058], [8.943, 9.376, 18.543], [0.453, 8.552, 23.781], [1.429, 10.006, 17.798], [3.944, 3.113, 17.715], [1.915, 6.2, 15.995], [7.444, 1.871, 22.242], [5.701, 9.705, 23.344], [7.473, 6.87, 20.052], [2.11, 7.229, 18.161], [5.696, 0.463, 21.761], [7.44, 5.748, 23.72], [7.448, 7.122, 22.248], [3.945, 0.496, 23.717], [2.19, 2.983, 21.963], [9.197, 0.462, 21.757], [2.185, 5.711, 21.765], [7.753, 7.196, 16.489], [5.604, 1.779, 18.164], [5.704, 6.826, 18.05], [3.69, 9.702, 19.413], [0.442, 5.744, 23.725], [2.2, 9.705, 23.349], [7.395, 1.379, 20.03], [9.191, 2.99, 21.955], [7.731, 3.727, 14.319], [8.917, 3.729, 13.045], [0.132, 7.896, 16.319], [3.892, 4.383, 19.592], [0.338, 3.237, 17.467], [5.118, 2.94, 11.952], [2.542, 5.178, 14.408], [6.077, 3.948, 13.888], [9.005, 5.856, 16.612], [3.999, 8.512, 14.998], [0.108, 5.214, 16.242], [5.663, 6.18, 11.452], [0.204, 1.884, 15.618], [2.442, 4.717, 17.429], [5.87, 6.047, 15.68], [2.314, 7.886, 14.441], [2.336, 0.708, 16.076], [5.454, 7.793, 14.461], [7.969, 5.173, 15.283], [6.027, 9.304, 18.594], [9.962, 9.017, 15.157], [3.883, 9.469, 16.506]]}, "structure_after_r2SCAN": {"cell_angstrom": [10.5, 10.5, 29.0], "elements": "Si O Si O O O O O O Si O O Si O O O Si O O O Si O O O Si O O O O O Si O Si Si Si Si Si Si O O O O O Si Si O O O Si O O Si O Si Si O O Si O Si O O O O Si O O O O O Si O O O O Hf O O O O Hf O O Hf O Hf Hf O O O O O Hf O Hf O Hf O Hf Hf Hf O Hf O Hf O Hf O Hf O O Hf O O Hf O Hf O O O O O O Hf Hf Hf Hf O O O O Hf O O O O O O O O O Hf O O Ge O O O Dy Dy O O Ge Ge O O O O Dy O Dy O O O Ge O", "tags": "1101011001111011100000001111101011110001110010010010100110011011100100011222211212221212111121121112121222112221121122111211122112222222111122121111111111111111111111", "positions_angstrom": [[1.855, 5.835, 12.921], [-0.18, 2.684, 11.996], [9.562, 9.841, 6.507], [10.442, 7.512, 11.282], [8.583, 8.67, 5.899], [1.536, 4.627, 11.935], [2.493, 2.201, 11.818], [3.155, 3.699, 8.062], [9.185, 4.072, 5.802], [4.098, 6.652, 10.919], [4.232, 10.484, 9.498], [0.464, 10.029, 11.808], [7.903, 8.792, 9.488], [2.905, 9.26, 7.794], [2.604, 10.647, 13.721], [7.718, 5.214, 10.079], [3.256, 9.215, 9.344], [1.441, 1.63, 7.497], [7.373, 2.01, 5.981], [2.531, 6.176, 7.512], [7.741, 3.559, 6.433], [5.068, 5.57, 7.791], [2.299, 7.861, 5.571], [6.284, 1.317, 8.253], [1.228, 9.933, 13.208], [1.193, 3.061, 9.766], [9.506, 9.213, 9.603], [3.534, 5.46, 9.956], [8.419, 1.369, 13.108], [8.574, 0.166, 7.523], [8.39, 1.57, 14.742], [7.752, 3.458, 8.088], [5.766, 0.579, 9.672], [7.245, 3.709, 9.606], [7.232, 6.308, 11.137], [8.709, 2.604, 12.055], [7.122, 0.737, 6.996], [2.515, 6.272, 5.894], [0.587, 4.054, 7.517], [5.669, 1.323, 11.07], [7.082, 2.5, 15.147], [4.102, 7.983, 10.009], [2.121, 0.061, 5.593], [1.067, 1.28, 5.928], [9.581, 7.097, 12.596], [4.037, 5.784, 5.417], [10.129, 0.573, 5.594], [1.759, 9.03, 9.966], [3.575, 5.255, 8.346], [0.416, 9.106, 7.018], [8.248, 6.218, 12.43], [7.108, 8.424, 6.597], [0.289, 6.323, 13.442], [5.492, 5.781, 6.231], [1.964, 9.177, 6.468], [6.936, 9.99, 9.827], [5.687, 3.674, 9.855], [1.657, 3.068, 8.234], [7.347, 8.009, 8.157], [1.262, 3.089, 11.385], [7.639, 7.77, 10.674], [6.373, 9.893, 6.438], [8.144, 10.524, 15.3], [3.024, 6.706, 12.153], [0.277, 8.947, 10.577], [0.985, 2.749, 5.219], [1.237, 5.369, 5.346], [8.114, 2.648, 10.555], [6.233, 7.219, 5.965], [6.572, 4.59, 5.905], [0.334, 4.105, 5.916], [0.123, 10.506, 14.286], [7.977, 2.344, 17.811], [1.046, 8.75, 21.566], [-0.717, 3.816, 23.381], [2.795, 7.636, 21.853], [4.54, 6.229, 21.367], [-0.717, 2.197, 19.741], [2.741, 2.163, 19.722], [6.299, 1.009, 23.318], [4.302, 0.895, 19.278], [2.791, 3.82, 23.38], [-0.711, 1.007, 23.324], [2.788, 2.385, 21.855], [2.662, 7.604, 16.061], [-0.705, 7.633, 21.86], [8.124, 5.929, 19.32], [6.286, 3.819, 23.377], [7.612, 4.876, 17.454], [8.299, 7.249, 17.77], [-0.66, 10.158, 19.677], [2.673, 2.949, 15.748], [8.037, 4.969, 22.954], [9.043, 8.414, 13.375], [4.506, 5.946, 19.216], [1.033, 0.973, 21.37], [8.216, 0.985, 19.28], [2.905, 7.422, 19.666], [6.217, 3.361, 18.056], [1.036, 4.968, 22.955], [0.93, 0.982, 19.191], [4.538, 3.5, 21.56], [-0.72, 8.841, 18.148], [2.787, 6.26, 23.321], [-0.716, 2.382, 21.852], [2.801, 9.068, 23.381], [6.402, 8.417, 17.858], [-0.738, 7.397, 19.773], [4.54, 4.97, 22.949], [6.294, 9.069, 23.379], [4.545, 8.753, 21.558], [2.995, 8.652, 17.874], [-0.648, 4.935, 19.083], [8.038, 6.229, 21.374], [1.063, 6.075, 19.192], [4.658, 4.749, 17.406], [8.048, 10.221, 22.95], [8.048, 8.75, 21.566], [6.244, 4.718, 19.558], [1.066, 2.442, 17.72], [7.826, 9.815, 18.152], [-0.701, 9.066, 23.387], [0.381, 10.454, 17.448], [2.85, 3.537, 17.531], [0.918, 6.598, 15.699], [6.29, 2.385, 21.848], [4.547, 10.218, 22.95], [6.361, 7.372, 19.614], [1.011, 7.664, 17.906], [4.542, 0.976, 21.367], [6.286, 6.261, 23.327], [6.294, 7.636, 21.854], [2.791, 1.009, 23.323], [1.036, 3.497, 21.569], [8.043, 0.976, 21.363], [1.031, 6.224, 21.371], [6.644, 7.488, 16.028], [4.52, 2.215, 17.791], [4.586, 7.296, 17.64], [2.579, 10.212, 19.123], [-0.711, 6.258, 23.332], [1.046, 10.218, 22.955], [6.264, 1.871, 19.67], [8.037, 3.503, 21.561], [6.688, 3.823, 14.016], [8.022, 3.83, 12.901], [-0.541, 8.301, 15.966], [2.762, 4.914, 19.275], [-0.771, 3.685, 17.169], [4.484, 2.961, 11.49], [2.387, 5.677, 14.451], [5.126, 3.856, 13.367], [7.824, 6.143, 16.158], [3.102, 9.126, 14.761], [-1.023, 5.632, 15.808], [5.608, 6.303, 11.462], [-0.788, 2.24, 15.429], [1.288, 5.168, 17.127], [4.575, 6.407, 15.389], [1.607, 8.455, 13.855], [1.37, 1.255, 15.75], [4.561, 8.322, 14.403], [6.685, 5.295, 14.987], [4.94, 9.742, 18.29], [9.332, 9.379, 14.764], [2.898, 10.065, 16.273]]}, "notes_on_the_results": {"known_limit": "Where our DFT code holds a lanthanide's 4f shell in the core, it uses pslibrary's PAW files with an added f projector. That projector was set by agreement with VASP, so a repeat in VASP isn't wholly independent. "}, "run_times": ["melt and quench of 2 cells with the learned potential PET-MAD, 64 runs (166 atoms): 1,964 to 5,375 s each on 4 vCPUs (AMD EPYC, Intel Xeon).", "r²SCAN relaxation in our DFT code, 128 runs (166 atoms): 105 to 1,311 s each on 16 vCPUs (AMD EPYC, Intel Xeon).", "HSE06 single point in our DFT code, 4 runs (166 atoms): 472 to 553 s each on 16 vCPUs (AMD EPYC)."]}